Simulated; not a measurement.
{"formula": "Zr13S24", "space_group": "P-1", "property": "surface energy and work function", "of": {"face": "(0 0 1)", "termination": "S (out of 4 S), with half a plane of Zr at 0.82 Å, 3 S (out of 4 S) at 1.55 Å, 2 Zr at 2.31 Å, 4 S at 3.14 Å, 2 Zr at 3.88 Å, 4 S at 4.70 Å and 3 Zr at 5.48 Å beneath it as cut"}, "method": {"name": "r²SCAN on a slab", "program": "dft", "known_error": "In our r²SCAN tests, work functions were 0.2 eV too low on average and up to 0.7 (37 faces of 16 crystals), and five elements' mean surface energies within 21% of measurement; compounds' are untested."}, "notes": ["The surface stress is rough: in our test on one face of a metal, it went from 0.8 to 1.9 N/m with the mesh and the thickness.", "The cut isn't flat, but goes round some atoms.", "The cut breaks 8.9 Zr–S (2.56 to 2.65 Å) bonds per nm², for the two new faces together.", "The slab is bare and stoichiometric. A learned potential (PET-OMat) chose its cut and starting positions, from which r²SCAN relaxed it. A reconstruction may have been missed, and no other thickness was tried."], "values": {"surface_energy_J_per_m2": 0.6, "work_function_eV": 4.82, "tensile_surface_stress_averaged_over_directions_N_per_m": 0.1, "outer_atoms_move_out_from_slab_middle_A": {"S": -0.07}}, "structure": {"cell": {"a": 9.53, "b": 9.534, "c": 11.012, "alpha": 67.29, "beta": 67.23, "gamma": 83.78}, "sites": [["Zr", "1a", 0, 0, 0], ["Zr", "1c", 0, 0.5, 0], ["Zr", "1d", 0.5, 0, 0], ["Zr", "2i", 0.0055, 0.5044, 0.6602], ["Zr", "2i", 0.249, 0.2577, 0.1667], ["Zr", "2i", 0.2505, 0.2561, 0.4959], ["Zr", "2i", 0.2598, 0.2594, 0.8271], ["Zr", "2i", 0.4916, 0.0012, 0.3346], ["S", "2i", 0.0386, 0.7077, 0.0849], ["S", "2i", 0.0368, 0.7044, 0.4175], ["S", "2i", 0.0362, 0.7026, 0.7546], ["S", "2i", 0.2089, 0.0445, 0.0815], ["S", "2i", 0.2109, 0.0447, 0.7499], ["S", "2i", 0.211, 0.0501, 0.4128], ["S", "2i", 0.2853, 0.4574, 0.2527], ["S", "2i", 0.288, 0.4582, 0.9194], ["S", "2i", 0.2906, 0.4583, 0.5818], ["S", "2i", 0.4586, 0.7967, 0.2481], ["S", "2i", 0.4664, 0.7987, 0.5779], ["S", "2i", 0.4653, 0.7986, 0.913]], "relaxed_in": "r²SCAN", "starting_structure": "a guess, made by putting other elements into another crystal's structure, and relaxing or resizing it with learned potentials", "slab": {"atoms": 74, "thickness_A": 18.8, "surface_cell": {"a": 9.53, "b": 9.53, "gamma": 83.8}}}, "ground_state": {"method": "r²SCAN", "program": "dft", "energy_above_hull_meV_per_atom": 16, "magnetic_order": "none"}, "notes_on_the_results": {"notes": ["The remaining notes are on the crystal's structure and ground state.", "The ground state's Fermi level lies about 0.6 eV above a gap of about 1.1 eV, with 4 electrons between them for every 37 atoms."]}, "run_times": {"this_property": ["The learned potential PET-OMat, first guess at the structure, which DFT may not use (37 atoms): 14 s on 4 vCPUs (Intel Xeon).", "The learned potential PET-OMat, screening and relaxations of candidate slabs, 4 runs: from 77 s (at most 112 atoms, 1 face) to 3.1 min (at most 112 atoms, 13 faces) on 16 vCPUs (Intel Xeon), summing to 7.5 min.", "r²SCAN relaxation in a fixed cell, 4 runs (cell with vacuum): from 3.2 min (74 atoms, 16 k-points, 6 steps) to 6.4 min (111 atoms, 6 k-points, 7 steps) on 16 vCPUs (Intel Xeon), summing to 19 min.", "r²SCAN single point, 7 runs: from 74 s (37 atoms, 252 k-points) to 5.2 min (111 atoms, 15 k-points, cell with vacuum) on 16 vCPUs (Intel Xeon), summing to 19 min.", "Together these used 12 vCPU-hours.", "These runs were for 4 cuts of its faces together."]}}